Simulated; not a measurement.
{"formula": "Rb2NaIrCl6", "space_group": "P-3m1", "property": "effective masses", "method": {"name": "r²SCAN+rVV10 without spin–orbit coupling or phonons, as the bare bands' conductivity masses, averaged over each edge's carriers at 300 K", "program": "The DFT code and BoltzTraP2 26.3.1"}, "notes": ["A carrier's mass is the harmonic mean over directions.", "The distance to the next band is the least at one k-point, among the states within 0.1 eV of the edge.", "Spin–orbit coupling on its heavy atoms can change the masses markedly.", "The remaining notes are on the crystal's structure and ground state.", "In our tests on compounds of Rh, Ir, Pd, Pt or Au with oxygen or a halogen, the gap in r²SCAN+rVV10 was typically 30 to 50% narrower than HSE06's, which may itself be too wide.", "With spin–orbit coupling a gap in r²SCAN+rVV10 is usually too narrow, so it needn't be nearer the real one than the gap without."], "caution": "Some of these results are doubtful; see the notes after them.", "values": {"electron_mass_mₑ": 1.4, "electron_masses_by_direction_mₑ": {"in the ab plane": 0.96, "along c": 10}, "electron_density_of_states_mass_mₑ": 3.8, "effective_density_of_conduction_states_at_300_K_per_cm3": 1.9e+20, "conduction_bottom_at": "L", "distance_to_the_next_conduction_band_eV": 0.39, "hole_mass_mₑ": 4.2, "hole_masses_by_direction_mₑ": {"in the ab plane": 3.8, "along c": 5.4}, "hole_density_of_states_mass_mₑ": 7.0, "effective_density_of_valence_states_at_300_K_per_cm3": 4.6e+20, "valence_top_at": "M", "distance_to_the_next_valence_band_eV": 0.0}, "structure": {"cell": {"a": 6.945, "c": 6.43}, "sites": [["Rb", "2d", "1/3", "2/3", 0.2957], ["Na", "1a", 0, 0, 0], ["Ir", "1b", 0, 0, 0.5], ["Cl", "6i", 0.1613, 0.8387, 0.7111]], "relaxed_in": "r²SCAN+rVV10", "starting_structure": "a calculated one, made by putting other elements into a structure from the Materials Project or the Crystallography Open Database and relaxing it with the learned potential PET-OMat"}, "ground_state": {"method": "r²SCAN+rVV10", "program": "dft", "energy_above_hull_meV_per_atom": 0, "magnetic_order": "none"}, "notes_on_the_results": {"notes": ["With spin–orbit coupling the valence top is at K, so the holes' masses may differ from these."], "on_the_method": {"known_error": "We have no test on bands as narrow as its holes', whose masses depend strongly on the functional, and whose real carriers often hop as small polarons."}}, "run_times": {"this_property": ["r²SCAN+rVV10 single point with band energies, 2 runs (10 atoms, 48 k-points): 11 s (bands at 18 k-points) and 12 s (bands at 27 k-points) on 4 vCPUs (Intel Xeon).", "r²SCAN+rVV10 single point with band energies, 4 runs (10 atoms, 48 k-points): from 9 s (bands at 320 k-points) to 16 s (bands at 165 k-points) on 16 vCPUs, summing to 50 s.", "BoltzTraP2, band interpolation and Boltzmann transport (10 atoms, 5 bands, 431 irreducible k-points): 10 s on 4 vCPUs (AMD EPYC).", "Together these used 16 vCPU-minutes."]}}